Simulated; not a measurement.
{"formula": "Ti2CoPd", "space_group": "P4/mmm", "property": "magnetic moments under pressure", "method": {"name": "r²SCAN, from cells of slightly less and more volume with the shape and atoms relaxed, at 0 K", "program": "dft", "known_error": "In our tests of r²SCAN on three strongly magnetic metals, the net moment's fall with pressure was within 12% of the measured one in two of them, but three times too small in YFe₂, and in 29 crystals whose d ln m/d ln V was 1 or more, another meta-GGA found no magnetic order in half, and typically differed by a factor of two in the rest."}, "notes": ["The remaining notes are on the crystal's structure and ground state.", "r²SCAN puts the magnetic metals Cr, Fe and Co too low in energy beside many of their compounds, so one that has been made can seem unstable, most of all where that element is among its competing phases.", "r²SCAN can give a metal moments that are too large, or that the real one lacks, and can choose the wrong order."], "caution": "The crystal's structure or ground state is in some doubt; see the notes after the results.", "values": {"log_moment_slope_with_log_volume": 2.48, "hydrostatic_bulk_modulus_GPa": 160}, "structure": {"cell": {"a": 3.056, "c": 6.241}, "sites": [["Ti", "2g", 0, 0, 0.2328], ["Co", "1c", 0.5, 0.5, 0], ["Pd", "1d", 0.5, 0.5, 0.5]], "relaxed_in": "r²SCAN", "starting_structure": "a calculated one from the Alexandria database"}, "ground_state": {"method": "r²SCAN", "program": "dft", "energy_above_hull_meV_per_atom": 45, "magnetic_order": "antiferromagnetic"}, "notes_on_the_results": {"notes": ["With 2% less and more volume (steps of 0.02 in ln V), and the shape and atoms relaxed, in the same magnetic order, the pressure changes by +3.33 and −3.06 GPa, which is a bulk modulus of 160 GPa. Each 1% of volume changes a by 0.36% and c by 0.28%.", "The integral of the spin density's size, which is 0.59 μB per atom, changes by −5.09% when squeezed and by +4.83% when stretched, so d ln m/d ln V is 2.48.", "The remaining notes are on the crystal's structure and ground state.", "The crystal's relaxation moved far from the starting structure."]}, "run_times": {"this_property": ["r²SCAN relaxation in a fixed cell, 7 runs (8 atoms, 768 k-points, spin-polarised): from 14 s (2 steps) to 29 s (3 steps) on 16 vCPUs (Intel Xeon), summing to 2.5 min."]}}